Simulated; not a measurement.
{"formula": "MgIr2B2", "space_group": "Fddd", "property": "orbital make-up of the electronic states", "method": {"name": "r²SCAN, with Löwdin's projections of the states", "program": "our DFT code", "known_error": "In our tests on 61 crystals, our DFT code and VASP agreed within 0.05 eV on a centre and 1 point on a share nine times in ten, but another choice of orbitals often changes a share by 10 to 60% of itself, and typically moves a centre by 0.1 eV, or by 0.3 for an early metal's d and 0.7 for a metal's p."}, "notes": ["Our DFT code projects the states on free atoms' orbitals, made orthogonal by Löwdin's method, and our own script averages over energy, so counts and shares are approximate.", "A shell's centre is the mean energy of the middle 80% of its filled states, over all its element's atoms, and its marks are the means around their 10% and 90% points. Its count includes its share of the bonds, so a formally empty shell has one too.", "Energies are from the Fermi level, and states are counted down to −12 eV, or −17 for B 2p. A shell may have gaps between its marks, so its centre is a mean and needn't be a level. Weight in a distant band can pull a mark far out, and the centre too.", "Densities of states are of both spins, and are converged to about 5%, except beside narrow peaks and in dips. Those at the Fermi level are averaged over about 0.1 eV, so beside a steep edge they take in its tail.", "The rest of the states lies in shells that aren't named, such as most elements' outer s, or in no orbital, as between the atoms. Most metals' empty p shells aren't projected on, so their neighbours' counts and shares take in part of that weight.", "These states are calculated without spin–orbit coupling, which would split Ir 5d."], "structure": {"origin_choice": 2, "cell": {"a": 5.241, "b": 9.266, "c": 11.28}, "sites": [["Mg", "8a", 0.125, 0.125, 0.125], ["Ir", "16g", 0.125, 0.125, 0.5009], ["B", "16f", 0.125, 0.4488, 0.125]], "relaxed_in": "r²SCAN", "starting_structure": "a calculated one, made by putting other elements into a structure from the Materials Project or the Crystallography Open Database and relaxing it with the learned potential PET-OMat"}, "values": {"filled_shells": {"Ir 5d": {"electrons_per_atom": 8.0, "centre_eV": -3.86, "lower_mark_eV": -7.2, "upper_mark_eV": -1.6}, "B 2p": {"electrons_per_atom": 2.6, "centre_eV": -4.48, "lower_mark_eV": -7.3, "upper_mark_eV": -1.4}}, "states_at_the_fermi_level_per_eV_per_atom": 0.079, "mean_states_per_eV_per_atom_in_ranges_from_the_fermi_level": {"−1.5 to 0 eV": 0.3, "−0.3 to 0 eV": 0.11, "0 to 0.3 eV": 0.13, "0 to 1.5 eV": 0.22}, "shares_at_the_fermi_level_percent": {"Ir 5d": 45, "B 2p": 39, "the rest": 17}, "states_at_the_fermi_level_per_eV_per_atom_of_its_element": {"Ir 5d": 0.088, "B 2p": 0.076}}, "ground_state": {"method": "r²SCAN", "program": "our DFT code", "energy_above_hull_meV_per_atom": 0, "magnetic_order": "none"}, "notes_on_the_results": {"notes": ["Within 1.5 eV of the Fermi level the density of states, per eV and atom and averaged over about 0.1 eV, is highest (0.69) at −1.35 eV. Within 1.5 eV of the Fermi level it is lowest (0.062) at −0.05 eV."]}, "run_times": {"this_property": ["Our DFT code, r²SCAN single point with density of states (10 atoms, 9×9×9 k-mesh, 16×16×16 k-mesh for the density of states): 24 s on 16 vCPUs (AMD EPYC)."]}}